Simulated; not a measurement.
{"formula": "In2CrF4", "space_group": "P2/m", "property": "lattice thermal conductivity", "of": {"temperature_K": 300}, "method": {"name": "harmonic phonons by finite displacements in r²SCAN+U+rVV10", "program": "Our DFT code for the forces and phonopy 4.13 for the interpolation, with our own scripts for the force constants and sums", "known_error": "In our tests of r²SCAN, 11 of 136 crystals with a measured structure had an imaginary mode, and in 7 crystals whose lowest mode was at 20i to 73i cm⁻¹, VASP's lay within 9 cm⁻¹ of it."}, "notes": ["The electrons are smeared by 0.15 eV, which weakens any anomaly that comes from the Fermi surface.", "r²SCAN can invent an imaginary mode in a magnetic metal: in our test it gave a stable ferromagnet (hcp Co) a large one, in two programs.", "The k-points can move a metal's low modes far: in our tests a denser mesh raised one by half in one metal, and made a large imaginary one real in another.", "Wavevectors q are in the reciprocal axes of the conventional cell.", "The remaining notes are on the crystal's structure and ground state.", "r²SCAN+U+rVV10 can choose the wrong magnetic order, or give one to a crystal that really has none."], "caution": "Some of these results are doubtful; see the notes after them.", "values": {"conductivity_W_per_m_K": null}, "structure": {"cell": {"a": 4.926, "b": 3.127, "c": 7.743, "beta": 106.65}, "sites": [["In", "2m", 0.3109, 0, 0.6232], ["Cr", "1b", 0, 0.5, 0], ["F", "2m", 0.0762, 0, 0.8524], ["F", "2n", 0.443, 0.5, 0.1811]], "relaxed_in": "r²SCAN+U+rVV10 (U = 1 eV on Cr)", "starting_structure": "a calculated one from the Alexandria database"}, "ground_state": {"method": "r²SCAN+U+rVV10", "program": "our DFT code", "energy_above_hull_meV_per_atom": 155, "magnetic_order": "antiferromagnetic", "kind_of_order_is_decided_in_this_method": false}, "notes_on_the_results": {"notes": ["No conductivity was calculated, since the Boltzmann equation needs every phonon to be real.", "The imaginary modes weren't calculated again with more k-points, although too few can make one where the bands are steep.", "There are imaginary modes at 11 of the 12 wavevectors that were calculated. The lowest calculated mode is 289i cm⁻¹ at q = (0, 0, 1/2). It has 100% of its kinetic energy on F, and moves the atoms mostly along b. F moves furthest. So the crystal, as calculated, would distort at 0 K.", "The remaining notes are on the crystal's structure and ground state.", "The crystal's strongest bonds, judged by their lengths, formed layers before its relaxation, and now form a three-dimensional network.", "The magnetic order is undecided, since the lowest states are too close to rank with confidence.", "The crystal comes out as a metal with its U, which suits insulators: a U favours moments, and an order of charges or orbitals that would open a gap can be missed."]}, "run_times": {"this_property": ["Our DFT code, r²SCAN+U+rVV10 single point, 89 runs (spin-polarised): from 28 s (14 atoms, 384 k-points) to 4.8 min (28 atoms, 192 k-points) on 16 vCPUs, summing to 3.0 h.", "phonopy, phonon spectrum and thermal properties from given force constants (7 atoms): 2 s on 4 vCPUs (Intel Xeon).", "phonopy, phonon density of states from given force constants (7 atoms): 1 s on 4 vCPUs (Intel Xeon).", "Together these used 48 vCPU-hours."]}}